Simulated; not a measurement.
{"formula": "Zn2GaTaN4", "space_group": "Pmn2_1", "property": "orbital make-up of the electronic states", "method": {"name": "r²SCAN, with Löwdin's projections of the states", "program": "our DFT code", "known_error": "In our tests on 61 crystals, our DFT code and VASP agreed within 0.05 eV on a centre and 1 point on a share nine times in ten, but another choice of orbitals often changes a share by 10 to 60% of itself, and typically moves a centre by 0.1 eV, or by 0.3 for an early metal's d and 0.7 for a metal's p."}, "notes": ["Our DFT code projects the states on free atoms' orbitals, made orthogonal by Löwdin's method, and our own script averages over energy, so counts and shares are approximate.", "A shell's centre is the mean energy of the middle 80% of its filled states, over all its element's atoms, and its marks are the means around their 10% and 90% points. Its count includes its share of the bonds, so a formally empty shell has one too.", "What a shell has below the lowest energy that is counted, as in the 2s bands of N, O and F, is left out, so its count can be short.", "In our tests against measurement (in arXiv:1505.05245 and arXiv:2007.11150), r²SCAN put the d states of Zn and Cd 1.6 to 3.2 eV too high.", "Energies are from the valence-band top, and states are counted down to −12 eV, or −17 for Zn 3d and Ga 4s. A shell may have gaps between its marks, so its centre is a mean and needn't be a level. Weight in a distant band can pull a mark far out, and the centre too.", "The shares of the highest filled and the lowest empty state are means over any states that are degenerate with them. Those within 0.3 eV can differ, since a flatter band nearby can outweigh that state.", "These states are calculated without spin–orbit coupling, which would split Ta 5d.", "The remaining notes are on the crystal's structure and ground state.", "The gap in r²SCAN is typically 20 to 30% too narrow, by our tests."], "caution": "Some of these results are doubtful; see the notes after them.", "structure": {"cell": {"a": 6.546, "b": 5.661, "c": 5.277}, "sites": [["Zn", "4b", 0.2498, 0.1685, 0], ["Ga", "2a", 0, 0.6732, -0.0002], ["Ta", "2a", 0, 0.3335, 0.5006], ["N", "2a", 0, 0.3498, 0.134], ["N", "2a", 0, 0.6536, 0.6306], ["N", "4b", 0.2503, 0.1735, 0.6117]], "relaxed_in": "r²SCAN", "starting_structure": "a calculated one from the Alexandria database"}, "values": {"filled_shells": {"Zn 3d": {"electrons_per_atom": 10.0, "centre_eV": -5.16, "lower_mark_eV": -5.8, "upper_mark_eV": -3.3}, "Ga 4s": {"electrons_per_atom": 0.8, "centre_eV": -8.33, "lower_mark_eV": -14.8, "upper_mark_eV": -3.5}, "Ga 4p": {"electrons_per_atom": 1.0, "centre_eV": -3.58, "lower_mark_eV": -5.7, "upper_mark_eV": -1.4}, "Ta 5d": {"electrons_per_atom": 2.8, "centre_eV": -3.14, "lower_mark_eV": -5.7, "upper_mark_eV": -1.1}, "N 2p": {"electrons_per_atom": 4.4, "centre_eV": -2.52, "lower_mark_eV": -5.6, "upper_mark_eV": -0.5}}, "shares_within_0.3_eV_of_the_valence_band_top_percent": {"N 2p": 82, "Zn 3d": 10, "Ta 5d": 3, "Ga 4p": 1, "the rest": 5}, "shares_within_0.3_eV_of_the_conduction_band_bottom_percent": {"Ga 4s": 10, "Ta 5d": 8, "N 2p": 5, "Ga 4p": 2, "the rest": 75}, "shares_of_the_highest_filled_state_percent": {"N 2p": 84, "Zn 3d": 10, "Ta 5d": 2, "the rest": 4}, "shares_of_the_lowest_empty_state_percent": {"Ga 4s": 9, "N 2p": 4, "the rest": 87}}, "ground_state": {"method": "r²SCAN", "program": "our DFT code", "energy_above_hull_meV_per_atom": 2, "magnetic_order": "none"}, "notes_on_the_results": {"notes": ["The rest of the states lies in shells that aren't named, such as most elements' outer s, or in no orbital, as between the atoms. At the conduction-band bottom it is so large that the named shells are a poor description. Most metals' empty p shells aren't projected on, so their neighbours' counts and shares take in part of that weight."]}, "run_times": {"this_property": ["Our DFT code, r²SCAN single point with density of states (16 atoms, 100 k-points, 990-point k-mesh for the density of states): 25 s on 16 vCPUs (AMD EPYC)."]}}